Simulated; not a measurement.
{"formula": "InN", "space_group": "P6_3mc", "property": "the elastic constants, and the bulk, shear and Young's moduli", "method": {"name": "small strains, starting from the crystal as relaxed in r²SCAN+D4", "program": "our DFT code", "run_in": "r²SCAN+D4", "as_run": ["Our DFT code strained the relaxed crystal, in r²SCAN+D4."], "in_general": "The cell is strained slightly along each independent direction, its atoms are relaxed, and the elastic constants are read from the stresses, in the ground state's own method and magnetic order. The moduli are Hill's means for a dense polycrystal at 0 K. They say how a perfect crystal gives at first, and nothing of when it yields or breaks. Our DFT code, VASP or ABINIT gives the forces and stresses, and our own scripts fit the constants to them. Outside our DFT code they also relax the atoms, and they correct VASP's stress for its cutoff."}, "notes": ["Our DFT code strained the relaxed crystal, in r²SCAN+D4."], "structure": {"cell": {"a": 3.538, "c": 5.705}, "sites": [["In", "2b", "1/3", "2/3", 0], ["N", "2b", "1/3", "2/3", 0.3795]], "relaxed_in": "r²SCAN+D4", "starting_structure": "a measured one from the Crystallography Open Database"}, "values": {"bulk_modulus_in_GPa": 143, "shear_modulus_in_GPa": 57, "Young's_modulus_in_GPa": 150}, "notes_on_the_results": {"notes": ["Elastic constants in GPa (atoms relaxed under strains of about 2%, x along a and y in the plane of a and b): C₁₁ = 226, C₁₂ = 113, C₁₃ = 94.2, C₃₃ = 230, C₄₄ = 50.8.", "A polycrystal, by Hill's mean: bulk modulus 143 GPa, shear modulus 56.6 GPa, Young's modulus 150 GPa, Poisson's ratio 0.32.", "A scan of these strained cells with the program dftd4 found no sharp step in D4."]}, "run_times": {"this_calculation": ["Our DFT code, r²SCAN+D4 relaxation in a fixed cell for the elastic constants, 5 runs (4 atoms, 5,733 k-points): from 6 s (1 step) to 76 s (5 steps) on 16 vCPUs, summing to 2.8 min.", "dftd4, D4 dispersion coefficients under strain (4 atoms): 1 s on 4 vCPUs (AMD EPYC).", "Together these used 45 vCPU-minutes."]}}